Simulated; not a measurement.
{"formula": "C6H8AgBF4N4", "space_group": "P-1", "property": "relaxed structure and formation energy", "method": {"name": "r²SCAN+rVV10", "program": "dft", "known_error": "On molecular and organic crystals with hydrogen in our tests, none with a Hubbard U, it put 14 formation energies 0.1 eV per atom below their measured enthalpies, and made volumes 5% too small, on average. Its competing phases and elements may have used any of our builds. Put on one zero, their energies agreed within 0.13 meV per atom in nine of ten, but about one magnetic run in fifty ended in another state."}, "notes": ["The hull is built from a list of measured and predicted phases of these elements, in the same method. Most of those were relaxed by a learned potential and then loosely by DFT, which in a few left the potential's cell as it was.", "In our tests the cohesive energies of 22 transition metals missed by 0.4 eV per atom on average, and a compound carries its elements' errors in proportion.", "The formation energy leaves out zero-point energy, which matters with so much hydrogen, and in our tests those of compounds rich in N–H bonds lay 0.06 to 0.19 eV per atom below their measured enthalpies.", "The cohesive energy is relative to free atoms, and not to free molecules.", "An organic compound can lie far above the hull and still keep, since its bonds change only over high barriers.", "The groups are judged by their atoms' distances, and leave out bonds to metals.", "A label such as Ag1 counts that element's sites, in the structure's order.", "Our list of phases has no other structure of this formula, so none was compared.", "r²SCAN+rVV10 puts Cu's and Ag's filled d levels too high, so such a compound's gap is typically 0.6 to 1.1 eV too narrow, and can close."], "structure": {"cell": {"a": 5.125, "b": 7.8, "c": 12.433, "alpha": 77.89, "beta": 88.11, "gamma": 89.76}, "sites": [["Ag", "1a", 0, 0, 0], ["Ag", "1g", 0, 0.5, 0.5], ["B", "2i", 0.0717, 0.1079, 0.6989], ["C", "2i", 0.3075, 0.3086, 0.0311], ["C", "2i", 0.3376, 0.3271, 0.9181], ["C", "2i", 0.3453, 0.3447, 0.3296], ["C", "2i", 0.4957, 0.531, 0.6378], ["C", "2i", 0.4614, 0.185, 0.3706], ["C", "2i", 0.4745, 0.7868, 0.9256], ["N", "2i", 0.2959, 0.6094, 0.5809], ["N", "2i", 0.3263, 0.782, 0.5766], ["N", "2i", 0.3212, 0.8241, 0.0067], ["N", "2i", 0.4385, 0.7532, 0.1008], ["H", "2i", 0.1489, 0.3562, 0.0756], ["H", "2i", 0.2191, 0.3889, 0.8509], ["H", "2i", 0.1705, 0.3668, 0.283], ["H", "2i", 0.1921, 0.8678, 0.5388], ["H", "2i", 0.4117, 0.0536, 0.3643], ["H", "2i", 0.3572, 0.7691, 0.1736], ["H", "2i", 0.4217, 0.8325, 0.8413], ["H", "2i", 0.5139, 0.3904, 0.6517], ["F", "2i", 0.0456, 0.1009, 0.587], ["F", "2i", 0.0209, 0.0471, 0.2342], ["F", "2i", 0.075, 0.7491, 0.2788], ["F", "2i", 0.3346, 0.133, 0.7177]], "relaxed_in": "r²SCAN+rVV10", "before_relaxation": {"source": "a measured one from the Crystallography Open Database", "space_group": "P-1", "cell": {"a": 5.361, "b": 8.057, "c": 12.792, "alpha": 81.57, "beta": 88.78, "gamma": 85.83}, "sites": [["Ag", "1a", 0, 0, 0], ["Ag", "1g", 0, 0.5, 0.5], ["B", "2i", 0.0389, 0.1064, 0.7001], ["C", "2i", 0.3158, 0.3054, 0.0353], ["C", "2i", 0.3298, 0.313, 0.9306], ["C", "2i", 0.3747, 0.3716, 0.3306], ["C", "2i", 0.4622, 0.5163, 0.6421], ["C", "2i", 0.4654, 0.2176, 0.376], ["C", "2i", 0.4676, 0.7885, 0.9259], ["N", "2i", 0.2821, 0.5962, 0.5828], ["N", "2i", 0.329, 0.7588, 0.5717], ["N", "2i", 0.3297, 0.8314, 0.0047], ["N", "2i", 0.4563, 0.7692, 0.0922], ["H", "2i", 0.1885, 0.3526, 0.0745], ["H", "2i", 0.2116, 0.3661, 0.8824], ["H", "2i", 0.2322, 0.3971, 0.2895], ["H", "2i", 0.2384, 0.8384, 0.5354], ["H", "2i", 0.3985, 0.1155, 0.3717], ["H", "2i", 0.405, 0.779, 0.151], ["H", "2i", 0.4274, 0.8163, 0.8548], ["H", "2i", 0.4783, 0.4005, 0.6629], ["F", "2i", 0.0103, 0.0869, 0.5981], ["F", "2i", 0.0214, 0.0318, 0.2353], ["F", "2i", 0.0798, 0.7514, 0.2761], ["F", "2i", 0.2875, 0.1171, 0.7174]]}}, "values": {"formation_energy_eV_per_atom": -0.664, "energy_above_hull_meV_per_atom": 230, "cohesive_energy_eV_per_atom": 4.71, "band_gap_eV": 3.72, "gap_is_direct": false, "least_direct_gap_eV": 3.82, "density_g_per_cm3": 2.26, "volume_Å3_per_atom": 10.12, "magnetic_order": "none", "covalent_groups_of_non_metals_per_formula_unit": {"BF4": 1, "C3H4N2": 2}, "dimensions_of_bonding": 0, "is_polar": false, "nearest_neighbours_Å": {"N–H": 1.01, "C–H": 1.08, "C–N": 1.34, "B–F": 1.39, "Ag–N": 2.12}, "neighbours": {"Ag1 and Ag2": "2 N at 2.12 to 2.13 Å (180° apart) [2 more N at 3.08 to 3.09 Å]", "B": "4 F (1 at 1.39, 1 at 1.40 and 2 at 1.41 Å)", "C1 and C3": "1 H at 1.08 Å and 2 C at 1.38 to 1.40 Å (C–C–C 105°)", "C2, C4, C5 and C6": "1 H at 1.08 Å, 1 N at 1.34 Å and 1 C at 1.38 to 1.40 Å (N–C–C 107 to 110°)", "N1 and N3": "1 C at 1.34 Å, 1 N at 1.34 to 1.35 Å (C–N–N 106°) and 1 Ag at 2.12 to 2.13 Å", "N2 and N4": "1 H at 1.01 Å, 1 C at 1.34 Å and 1 N at 1.34 to 1.35 Å (C–N–N 112°)", "H1, H2, H3, H5, H7 and H8": "1 C at 1.08 Å", "H4 and H6": "1 N at 1.01 Å, facing 1 F at 1.90 to 1.99 Å (N–H···F 140 to 152°)", "F1, F2, F3 and F4": "1 B at 1.39 to 1.41 Å"}, "lowest_mixture_of_other_formulas": [{"formula": "NH4F", "space_group": "P-43m", "share_of_atoms": 0.333, "formation_energy_eV_per_atom": -0.962, "structure_is_from": "our own calculations"}, {"formula": "BNH3F3", "space_group": "Pbca", "share_of_atoms": 0.296, "formation_energy_eV_per_atom": -1.88, "structure_is_from": "the Materials Project"}, {"formula": "C", "share_of_atoms": 0.25}, {"formula": "N2", "space_group": "P4_2/mnm", "share_of_atoms": 0.069, "formation_energy_eV_per_atom": -0.047, "structure_is_from": "the Materials Project"}, {"formula": "Ag", "share_of_atoms": 0.042}, {"formula": "BN", "space_group": "P6_3/mmc", "share_of_atoms": 0.009, "formation_energy_eV_per_atom": -1.409, "structure_is_from": "the Materials Project"}], "energy_above_that_mixture_meV_per_atom": 230}, "measured": ["The calculation began from the structure of COD 7000761 (García-Pacios et al., Dalton Transactions, 2009, doi:10.1039/b820084j).", "Measured: volume 11.35 Å³/atom (293 K, diffraction)."], "notes_on_the_results": {"notes": ["DFT reaches this structure both by itself and after a learned potential has taken the relaxation's first steps. No distortion of lower symmetry was looked for, except any that an order of spins or orbitals brings, so the crystal may be unstable against one.", "Its volume ends 11% smaller than in the measured structure from which it began. The calculation leaves out thermal and zero-point expansion.", "The strongest bonds, judged by their lengths, form separate AgC₆N₄H₈ and BF₄ groups, and the shortest contact between those is H–F at 1.90 Å. Between atoms other than H it is N–F at 2.84 Å.", "The formation energy is relative to fcc Ag, α-rhombohedral B, graphite, N₂ molecules, H₂ molecules and F₂ molecules.", "The NH₄F in the mixture lies 11 meV per atom below a measured form, which is in space group P6_3mc (COD 2107259).", "No moments survive from a start with parallel spins.", "The band gap is indirect, from the zone-boundary point k = (0, 0.5, 0.5) to the zone-boundary point k = (0.5, −0.5, 0). The least direct gap lies at the zone-boundary point k = (0, 0.5, 0). Here k is in the reciprocal axes of the conventional cell."]}, "run_times": {"relaxation_and_ground_state": ["The learned potential PET-MAD, first guess at the structure, which DFT may not use (48 atoms): 30 s on 4 vCPUs (Intel Xeon).", "r²SCAN+rVV10 single point, 2 runs (48 atoms, spin-polarised): 24 s (20 k-points) and 31 s (24 k-points) on 16 vCPUs (Intel Xeon).", "r²SCAN+rVV10 relaxation, 5 runs (48 atoms): from 13 s (24 k-points, 2 steps) to 63 s (24 k-points, 14 steps) on 16 vCPUs (Intel Xeon), summing to 2.5 min.", "r²SCAN+rVV10 single point with band energies, 3 runs (48 atoms, 24 k-points): from 26 s (bands at 73 k-points) to 48 s (bands at 45 k-points) on 16 vCPUs (Intel Xeon), summing to 1.9 min.", "Together these used 87 vCPU-minutes."]}}